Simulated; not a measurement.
{"formula": "Pd2Zn3", "space_group": "R-3m", "property": "relaxed structure and formation energy", "method": {"name": "r²SCAN", "program": "dft", "known_error": "On alloys and other crystals with few anions or none in our tests, it missed measured formation enthalpies by 0.05 eV per atom and volumes by 1.5% on average. Its competing phases and elements may have used any of our builds. Put on one zero, their energies agreed within 0.13 meV per atom in nine of ten, but about one magnetic run in fifty ended in another state."}, "notes": ["A learned potential took the relaxation's first steps, and DFT finished it. No distortion of lower symmetry was looked for, except any that an order of spins or orbitals brings, so the crystal may be unstable against one.", "The hull is built from a list of measured and predicted phases of these elements, in the same method. Most of those were relaxed by a learned potential and then loosely by DFT, which in a few left the potential's cell as it was.", "In our tests the cohesive energies of 22 transition metals missed by 0.4 eV per atom on average, and a compound carries its elements' errors in proportion.", "The states at the Fermi level are averaged over about 0.1 eV.", "A label such as Zn1 counts that element's sites, in the structure's order.", "The formation energy is relative to fcc Pd (ferromagnetic in r²SCAN, unlike the real metal; the moments lower that metal by about 10 meV per Pd atom) and hcp Zn.", "Our list of phases has no other structure of this formula, so none was compared."], "values": {"formation_energy_eV_per_atom": -0.469, "energy_above_hull_meV_per_atom": 39, "cohesive_energy_eV_per_atom": 2.99, "band_gap_eV": 0.0, "states_at_fermi_level_per_eV_per_atom": 0.18, "unenhanced_sommerfeld_coefficient_mJ_per_K2_per_mol_of_atoms": 0.42, "density_g_per_cm3": 9.67, "volume_Å3_per_atom": 14.05, "magnetic_order": "none", "dimensions_of_bonding": 3, "is_polar": false, "nearest_neighbours_Å": {"Pd–Zn": 2.58}, "neighbours": {"Pd": "10 Zn (7 at 2.58 to 2.72 and 3 at 3.07 Å) and 4 Pd (1 at 2.83 and 3 at 3.01 Å)", "Zn1": "6 Pd at 2.58 Å and 8 Zn (2 at 2.78 and 6 at 3.03 Å)", "Zn2": "7 Pd (3 at 2.60, 1 at 2.72 and 3 at 3.07 Å) and 7 Zn (3 at 2.60, 1 at 2.78 and 3 at 3.03 Å)"}, "lowest_mixture_of_other_formulas": [{"formula": "PdZn", "space_group": "P4/mmm", "share_of_atoms": 0.6, "formation_energy_eV_per_atom": -0.596, "structure_is_from": "the Materials Project"}, {"formula": "PdZn3", "space_group": "I4/mmm", "share_of_atoms": 0.4, "formation_energy_eV_per_atom": -0.376, "structure_is_from": "the Materials Project"}], "energy_above_that_mixture_meV_per_atom": 39}, "structure": {"cell": {"a": 4.195, "c": 13.821}, "sites": [["Pd", "6c", 0, 0, 0.3977], ["Zn", "3a", 0, 0, 0], ["Zn", "6c", 0, 0, 0.2013]], "relaxed_in": "r²SCAN", "before_relaxation": {"source": "a calculated one from the Alexandria database", "space_group": "R-3m", "cell": {"a": 4.259, "c": 13.945}, "sites": [["Pd", "6c", 0, 0, 0.3977], ["Zn", "3a", 0, 0, 0], ["Zn", "6c", 0, 0, 0.2016]]}}, "notes_on_the_results": {"notes": ["The relaxed crystal is itself among the listed phases, one from Alexandria.", "No lower state came from starting with parallel spins."]}, "run_times": {"relaxation_and_ground_state": ["The learned potential PET-MAD, first guess at the structure, which DFT may not use (5 atoms): 9 s on 4 vCPUs (Intel Xeon).", "r²SCAN single point, 5 runs (5 atoms): from 6 s (196 k-points, spin-polarised) to 12 s (1,600 k-points) on 4 vCPUs (AMD EPYC), summing to 42 s.", "r²SCAN relaxation (5 atoms, 675 k-points, 5 steps): 10 s on 4 vCPUs (AMD EPYC).", "r²SCAN single point with band energies (5 atoms, 675 k-points, bands at 317 k-points): 14 s on 4 vCPUs (AMD EPYC).", "Together these used 5.0 vCPU-minutes."]}}